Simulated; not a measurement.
{"formula": "Sr2MnSbO6", "space_group": "I4/m", "property": "magnetic ground state among collinear orders", "method": {"name": "r²SCAN+U (U = 1.7 eV on Mn)", "program": "dft", "known_error": "On oxides and halides with a U in our tests, it told rightly whether a magnet has a net moment or is an antiferromagnet in 158 of 184, missed measured ordered moments by 0.3 μB on average, and gave an order to 10 of 11 that really have none. Its competing phases and elements may have used one too. Put on one zero, their energies agreed within 0.13 meV per atom in nine of ten, but about one magnetic run in fifty ended in another state."}, "notes": ["The moments are spins alone, and a site's is that within a sphere whose radius is about 0.4 of its atom's shortest bond.", "The values with spin–orbit coupling rest on a further run, with no atom moved and the spins started along c. All the others leave it out.", "In our tests on oxides, the gap in r²SCAN with a U missed measured ones by 0.5 eV on average, and was about as often too wide as too narrow."], "caution": "Some of these results are doubtful; see the notes after them.", "structure": {"cell": {"a": 5.459, "c": 8.385}, "sites": [["Sr", "4d", 0, 0.5, 0.25], ["Mn", "2a", 0, 0, 0], ["Sb", "2b", 0, 0, 0.5], ["O", "4e", 0, 0, 0.2665], ["O", "8h", 0.1999, 0.2915, 0]], "relaxed_in": "r²SCAN+U (U = 1.7 eV on Mn)", "starting_structure": "a calculated one from the Open Quantum Materials Database"}, "values": {"magnetic_order": "ferromagnetic", "kind_of_order_is_decided_in_this_method": true, "net_moment_μB_per_formula_unit": 4.0, "magnetisation_T": 0.37, "site_moments_μB": {"Mn": 3.34}, "with_spin_orbit": {"sizes_of_spin_moments_μB": {"Mn": 3.34}, "net_spin_moment_μB_per_formula_unit": 4.0}, "without_it_on_the_same_k_points": {"sizes_of_spin_moments_μB": {"Mn": 3.34}, "net_spin_moment_μB_per_formula_unit": 4.0}, "list_of_orders": [{"order": "parallel spins", "energy_meV_per_magnetic_atom": 0}, {"order": "spins opposed in 1/4 of the Mn–Mn pairs at 5.46 Å and 1/4 at 5.70 Å", "energy_meV_per_magnetic_atom": 4.0}, {"order": "spins opposed in half of the Mn–Mn pairs at 5.46 Å and half at 5.70 Å", "energy_meV_per_magnetic_atom": 8.4}, {"order": "spins opposed in all of the Mn–Mn pairs at 5.46 Å and half at 5.70 Å", "energy_meV_per_magnetic_atom": 11.0}]}, "ground_state": {"method": "r²SCAN+U", "program": "dft", "energy_above_hull_meV_per_atom": 0}, "notes_on_the_results": {"notes": ["By their coarse meshes of k-points, the list's energies can be several meV off.", "The crystal's relaxation began in space group P-1 with 10 atoms in the primitive cell, and ended within 0.03 Å of the higher symmetry of space group I4/m.", "This is the lowest state found from five collinear starts. The list's distances and energies, per Mn, are from rougher runs with fewer k-points, on the structure relaxed from parallel spins. With the two compared states relaxed and with the full k-points, the best other state of short period lies 8.2 meV per Mn higher. An order that turns over less often, as with two layers up and two down, lies closer to parallel spins, at +3.9 meV per Mn with the full k-points, but isn't counted as the best other state. The gap depends on the magnetic order: on the k-points of the final runs in r²SCAN+U, an order with opposed spins at +8.2 meV per Mn has a gap about 0.6 eV wider than the given order's. The list leaves out further states, from +11.4 up.", "The electrons with a U may settle in several states, and this is the lowest that a search found in this cell."]}}